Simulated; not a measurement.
{"formula": "PbNi3(P2O7)2", "space_group": "P2_1/c", "property": "magnetic ground state among collinear orders", "method": {"name": "r²SCAN+U (U = 2.4 eV on Ni)", "program": "dft", "known_error": "On oxides and halides with a U in our tests, it told rightly whether a magnet has a net moment or is an antiferromagnet in 158 of 184, missed measured ordered moments by 0.3 μB on average, and gave an order to 10 of 11 that really have none. Its competing phases and elements may have used any of our builds. Put on one zero, their energies agreed within 0.13 meV per atom in nine of ten, but about one magnetic run in fifty ended in another state."}, "notes": ["The moments are spins alone, and a site's is that within a sphere whose radius is about 0.4 of its atom's shortest bond.", "A label such as Ni1 counts that element's sites, in the structure's order.", "The values with spin–orbit coupling rest on a further run, with no atom moved and the spins started along c. All the others leave it out.", "In our tests on oxides of divalent Mn or Ni, the gap in r²SCAN with a U was mostly too narrow, by up to 1.8 eV."], "caution": "Some of these results are doubtful; see the notes after them.", "structure": {"cell": {"a": 7.443, "b": 7.697, "c": 9.482, "beta": 112.26}, "sites": [["Pb", "2a", 0, 0, 0], ["Ni", "2b", 0.5, 0, 0], ["Ni", "4e", 0.3169, 0.1257, 0.4744], ["P", "4e", 0.1038, 0.0582, 0.7001], ["P", "4e", 0.3892, 0.7032, 0.1942], ["O", "4e", 0.1011, 0.5227, 0.8101], ["O", "4e", 0.1269, 0.1776, 0.5814], ["O", "4e", 0.1815, 0.6297, 0.178], ["O", "4e", 0.2333, 0.1187, 0.8631], ["O", "4e", 0.3478, 0.624, 0.6121], ["O", "4e", 0.4736, 0.5745, 0.1135], ["O", "4e", 0.5016, 0.2101, 0.1338]], "relaxed_in": "r²SCAN+U (U = 2.4 eV on Ni)", "starting_structure": "a calculated one from the Materials Project"}, "values": {"magnetic_order": "antiferromagnetic", "kind_of_order_is_decided_in_this_method": true, "net_moment_μB_per_formula_unit": 0.0, "site_moments_μB": {"Ni1": [1.73, -1.73], "Ni2": [1.74, -1.74], "O4": [0.04, -0.04], "O6": [0.05, -0.05], "O7": [0.05, -0.05]}, "with_spin_orbit": {"sizes_of_spin_moments_μB": {"Ni": 1.74}}, "without_it_on_the_same_k_points": {"sizes_of_spin_moments_μB": {"Ni": 1.74}}, "list_of_orders": [{"order": "the ground state's order (spins opposed in none of the Ni1–Ni2 pairs at 3.16 Å, all at 4.74 Å and none of the Ni2–Ni2 pairs at 5.29 Å)", "energy_meV_per_magnetic_atom": -2.0}, {"order": "spins opposed in none of the Ni1–Ni2 pairs at 3.16 Å, none at 4.74 Å and all of the Ni2–Ni2 pairs at 5.29 Å", "energy_meV_per_magnetic_atom": -1.3}, {"order": "spins opposed in none of the Ni1–Ni2 pairs at 3.16 Å, all at 4.74 Å and all of the Ni2–Ni2 pairs at 5.29 Å", "energy_meV_per_magnetic_atom": -1.1}, {"order": "spins opposed in all of the Ni1–Ni2 pairs at 3.16 Å, all at 4.74 Å and none of the Ni2–Ni2 pairs at 5.29 Å", "energy_meV_per_magnetic_atom": -0.3}, {"order": "parallel spins", "energy_meV_per_magnetic_atom": 0}]}, "ground_state": {"method": "r²SCAN+U", "program": "dft", "energy_above_hull_meV_per_atom": 0}, "notes_on_the_results": {"notes": ["By their coarse meshes of k-points, the list's energies can be several meV off.", "Spins are parallel out to 3.23 Å, and opposed in all of the Ni1–Ni2 pairs at 4.74 Å and in none at 4.99 Å. The spins form alternating (001) layers, 4.4 Å apart.", "This is the lowest state found from 19 collinear starts. The list's distances and energies, per Ni, are from rougher runs with fewer k-points, on the structure relaxed from parallel spins. With the full k-points, and relaxed only where that promised a gain, this state lies 2.0 meV per Ni below parallel spins. Relaxing this order promised next to no gain, so its structure is the one to which the parallel start relaxed. The list leaves out further states, from −0.8 up."]}}